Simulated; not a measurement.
{"formula": "SrAuSbTe3", "space_group": "P2_1/m", "property": "electric field gradients and quadrupole couplings", "method": {"name": "r²SCAN+rVV10", "program": "dft", "known_error": "These runs use's own PAW data, which differ from the ground state's."}, "notes": ["The gradients are for atoms at rest. Vzz is the tensor's principal value of largest size. A coupling is the size of eQVzz/h, for the isotope's tabulated quadrupole moment Q (Stone, IAEA, INDC(NDS)-0833, 2021). A site's number counts its element's sites in the structure's order.", "Spin–orbit coupling is left out, which can move the gradients at and beside Au, Sb and Te. In our tests it moved some heavy elements' by next to nothing, and Bi's in Bi₂Se₃ by over half.", "The remaining notes are on the crystal's structure and ground state.", "Without spin–orbit coupling, a narrow gap in r²SCAN+rVV10 of a compound of Sb, Te, Hg or Tl can be too wide as well as too narrow.", "With spin–orbit coupling a gap in r²SCAN+rVV10 is usually too narrow, so it needn't be nearer the real one than the gap without."], "values": {"sites": {"Sr": {"Vzz_1e21_V_per_m2": 1.98, "asymmetry": 0.12, "isotope": "87Sr", "quadrupole_coupling_size_MHz": 14.6, "highest_NQR_line_MHz": 2.43}, "Au": {"Vzz_1e21_V_per_m2": -5.28, "asymmetry": 0.76, "Vzz_axis": "along b", "isotope": "197Au", "quadrupole_coupling_size_MHz": 69.9, "highest_NQR_line_MHz": 38.2}, "Sb": {"Vzz_1e21_V_per_m2": -6.48, "asymmetry": 0.13, "isotope": "121Sb", "quadrupole_coupling_size_MHz": 85.1, "highest_NQR_line_MHz": 25.5}, "Te1": {"Vzz_1e21_V_per_m2": -9.35, "asymmetry": 0.11}, "Te2": {"Vzz_1e21_V_per_m2": 5.63, "asymmetry": 0.15}, "Te3": {"Vzz_1e21_V_per_m2": 24.1, "asymmetry": 0.22}}}, "structure": {"cell": {"a": 8.84, "b": 4.407, "c": 9.753, "beta": 101.02}, "sites": [["Sr", "2e", 0.1704, 0.25, 0.2659], ["Au", "2e", 0.0691, 0.25, 0.5816], ["Sb", "2e", 0.6637, 0.25, 0.1462], ["Te", "2e", 0.1062, 0.25, 0.8808], ["Te", "2e", 0.5761, 0.25, 0.8344], ["Te", "2e", 0.7382, 0.25, 0.4718]], "relaxed_in": "r²SCAN+rVV10", "starting_structure": "a calculated one from the Alexandria database"}, "ground_state": {"method": "r²SCAN+rVV10", "program": "dft", "energy_above_hull_meV_per_atom": 88, "magnetic_order": "none"}, "notes_on_the_results": {"notes": ["By Löwdin's projections in the DFT code, Au's d orbitals hold 9.78 electrons, and dxy + dx²−y² − (dxz + dyz)/2 − dz² is −0.01, with z along the axis of Vzz. These counts move charge from anions to cations, so they compare only between sites with like neighbours, and to about 0.03 electron. A positive imbalance makes Vzz more positive, but uneven p orbitals, which aren't counted, often outweigh it.", "The gradient at Au is less sure than the known error says. Those of linear gold(I) were 11 to 38% too small, and those of square-planar gold(III) up to 1.9 mm/s off, most of all where the measured one is near zero."]}, "run_times": {"this_property": ["r²SCAN+rVV10 single point with electric field gradients (12 atoms, 100 k-points): 60 s on 4 vCPUs (Intel Xeon).", "r²SCAN+rVV10 single point (12 atoms, 100 k-points): 14 s on 16 vCPUs (AMD EPYC).", "Together these used 7.7 vCPU-minutes."]}}